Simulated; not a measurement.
{"formula": "Ba3Tb2P4S16", "space_group": "Pbcn", "property": "relaxed structure and ground state", "method": {"name": "PBE", "program": "VASP 6.6.1", "in_general": "The crystal is relaxed with density functional theory in VASP, a plane-wave PAW code, using PBE, a GGA functional, with spin. DFT starts from a learned potential's guess (PET-MAD or PET-OMat) where that lies near the starting structure, and from the starting structure too where the guess goes far. A few collinear magnetic orders are tried wherever a moment survives, and the relaxation keeps the starting symmetry unless such an order lowers it. All this is at 0 K, for perfectly ordered crystals, without zero-point energy, spin–orbit coupling, a Hubbard U or long-range dispersion forces. VASP gives the energies, forces and stresses, and our own optimiser moves the atoms and the cell, with the stress corrected for the finite cutoff.", "caveats": ["Holding 4f in the core can leave false steps in formation energy against La and Lu, which keep it in the valence. We haven't measured them in PBE. A frozen 4f shell overstates the lanthanides' contraction. In our r²SCAN tests against measured cells, insulators' volumes were typically 2% too large with Pr or Nd and 1 to 2% too small with Dy to Tm, against 0.5% too large with Y, La or Lu.", "Our PAW files hold the 4f electrons of Tb in the core, as those of a trivalent ion, so its 4f moments and levels are left out unless a method treats that shell by name."]}, "notes": ["Tb is calculated as trivalent, with its 4f electrons held in the core, so their moment and levels are left out.", "Holding 4f in the core can leave false steps in formation energy against La and Lu, which keep it in the valence. We haven't measured them in PBE. A frozen 4f shell overstates the lanthanides' contraction. In our r²SCAN tests against measured cells, insulators' volumes were typically 2% too large with Pr or Nd and 1 to 2% too small with Dy to Tm, against 0.5% too large with Y, La or Lu."], "structure": {"cell": {"a": 19.419, "b": 10.439, "c": 12.803}, "sites": [["Ba", "4c", 0, 0.114, 0.25], ["Ba", "8d", 0.2266, 0.2087, 0.6029], ["Tb", "8d", 0.0731, 0.3734, 0.8872], ["P", "8d", 0.1026, 0.4955, 0.1401], ["P", "8d", 0.1311, 0.0652, 0.9502], ["S", "8d", 0.0171, 0.3877, 0.0992], ["S", "8d", 0.0322, 0.1212, 0.9141], ["S", "8d", 0.0684, 0.3208, 0.6694], ["S", "8d", 0.1477, 0.0706, 0.1103], ["S", "8d", 0.1498, 0.1118, 0.3916], ["S", "8d", 0.1518, 0.4345, 0.2694], ["S", "8d", 0.1673, 0.4942, 0.5144], ["S", "8d", 0.1913, 0.2108, 0.8853]], "relaxed_in": "PBE", "starting_structure": "a measured one from the Crystallography Open Database", "before_relaxation": {"space_group": "Pbcn", "cell": {"a": 19.113, "b": 10.261, "c": 12.616}, "sites": [["Ba", "4c", 0, 0.1196, 0.25], ["Ba", "8d", 0.2278, 0.2111, 0.6112], ["Tb", "8d", 0.0736, 0.3715, 0.887], ["P", "8d", 0.1027, 0.4954, 0.1397], ["P", "8d", 0.1312, 0.0609, 0.9514], ["S", "8d", 0.0163, 0.3868, 0.1001], ["S", "8d", 0.0316, 0.1175, 0.9142], ["S", "8d", 0.0695, 0.3189, 0.6675], ["S", "8d", 0.1469, 0.0689, 0.1127], ["S", "8d", 0.1503, 0.1181, 0.3945], ["S", "8d", 0.1528, 0.4327, 0.2698], ["S", "8d", 0.1684, 0.4938, 0.5139], ["S", "8d", 0.1929, 0.2058, 0.8854]]}}, "values": {"volume_Å3_per_atom": 25.95, "density_g_per_cm3": 3.5, "formation_energy_eV_per_atom": -1.193, "band_gap_eV": 2.37, "least_direct_gap_eV": 2.37, "magnetic_order_without_4f_moments": "none"}, "measured": ["The calculation began from the structure of COD 4000674 (Klawitter et al., Chemistry of Materials, 2005, doi:10.1021/cm051860n)."], "notes_on_the_results": {"notes": ["Relaxed Ba₃Tb₂P₄S₁₆: space group Pbcn, 100 atoms in the primitive cell, 25.95 Å³ per atom, 3.50 g/cm³", "Neighbours: Ba1 has 8 S at 3.29 to 3.46 Å [distorted BaS₈ cube]. Ba2 has 9 S at 3.25 to 3.68 Å. Tb has 8 S at 2.77 to 3.05 Å. P1 and P2 have 4 S at 2.01 to 2.09 Å. S1 and S3 have 1 P at 2.06 to 2.07 Å, 2 Tb at 2.84 to 3.05 Å and 1 Ba at 3.40 to 3.46 Å. S2 and S6 have 1 P at 2.01 to 2.06 Å, 1 Tb at 2.77 to 2.94 Å and 1 Ba at 3.29 to 3.52 Å. S4 has 1 P at 2.08 Å and 3 Ba (1 at 3.30, 1 at 3.36 and 1 at 3.41 Å). S5 has 1 P at 2.03 Å and 2 Ba at 3.25 and 3.43 Å. S7 and S8 have 1 P at 2.04 to 2.09 Å, 1 Tb at 2.81 to 2.85 Å and 2 Ba at 3.25 to 3.68 Å. The shortest Ba–P distance is 3.93 Å.", "Formation energy: −1.193 eV per atom, from bcc Ba (space group Im-3m), hcp Tb (space group P6_3/mmc), black P (space group Cmce; measured enthalpies usually start from red P or else from white P, which lies higher) and orthorhombic S₈ (space group Fddd).", "Magnetism: no moments survive from a start with parallel spins. Tb's 4f moment is left out, since its 4f electrons are held in the core.", "Band gap (PBE): 2.37 eV, direct, at a point near k = (0, 0, 0.17). The conduction bands are as low at a point near k = (0.01, 0.25, 0.26), to within 0.01 eV. Here k is in the reciprocal axes of the conventional cell."]}, "run_times": {"this_calculation": ["The learned potential PET-OMat, first guess at the structure, which DFT may not use (100 atoms): 12 s on 4 vCPUs (Intel Xeon).", "VASP, PBE single point, 2 runs (100 atoms): 33 min (4 k-points, spin-polarised, light settings) and 48 min (12 k-points) on 32 vCPUs (AMD EPYC).", "The learned potential PET-OMat, finite-difference Hessian to precondition DFT's relaxation (100 atoms): 31 s on 4 vCPUs (AMD EPYC).", "VASP, PBE relaxation (100 atoms, 4 k-points, 4 steps): 98 min on 32 vCPUs (AMD EPYC).", "VASP, PBE single point with band energies (100 atoms, 4 k-points, bands at 73 k-points): 3.1 h on 32 vCPUs (AMD EPYC).", "Together these used 195 vCPU-hours."]}}